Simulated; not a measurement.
{"series": "P in place of W at the interfaces of WSi2 (C11b)", "what_changes": "the other material or the faces that meet", "about": "These values are gathered from the members' own records, and the series may have further members that aren't given here. A pair of members is compared in the methods that have both. The methods disagree on it if two put it in opposite orders, each by more than any stated margin, and it's otherwise too close to tell if one is within that margin. Signs are counted likewise. A percentage is null where the mean size is within the margin. Agreement between methods doesn't show that they're right.", "quantities": [{"quantity": "segregation energy, in eV: the guest's lowest form at the interface less its lowest in the bulk, so negative where it's bound", "methods_and_checks": ["r²SCAN relaxations, from a learned potential's search, with the other methods as single points on those structures, scaled to their own lattices. They're at 0 K, with one guest in a small periodic cell. A guest is kept to its named sort of site, in the bulk too, though it may prefer another. In our tests on 6 cases at interfaces, twice the area moved the lowest segregation energy by 0.04 eV on average (8% of the mean size, and at most 0.11 eV), and the change in the work of separation by 0.07 eV on average (8% of the mean size, and at most 0.18 eV). Harder searches on other potentials found a form over 0.05 eV lower, in the bulk or at the interface, in none of 20 random cases, and on the faces in 4 of 20. None of those tests had a compound wire or SiO2. The perfect crystal's energy, from which a segregation energy counts, is corrected to a cell of 432 sites, by a method's own change there, or else by that of r²SCAN (or RPBE, for RPBE+D4). In MoSi2 and WSi2 a defect's energy can converge slowly with the cell's size. So a weak binding's sign may differ at a lower coverage. Too few measurements could be compared to pass or fail our segregation energies at interfaces. Against the only one, a loosely measured enthalpy at Al's interface with Al₂O₃, r²SCAN bound the guest too weakly, by 57% of the measured size."], "members": [{"member": "coincidence interface of tetragonal WSi2(110) with N-terminated TiN(111)", "r²SCAN": -4.7, "PBEsol": -3.86, "RPBE": -4.0}, {"member": "coincidence interface of tetragonal WSi2(110) with Si-terminated 3C-SiC(111)", "r²SCAN": -3.31, "PBEsol": -2.73, "RPBE": -2.75}, {"member": "coincidence interface of tetragonal WSi2(110) with Ti-terminated TiN(111)", "r²SCAN": -3.83, "PBEsol": -3.45, "RPBE": -3.29}, {"member": "coincidence interface of tetragonal WSi2(110) with Ta-terminated WC-type TaN(0001)", "r²SCAN": -3.76, "PBEsol": -3.38, "RPBE": -3.21}], "agreement": {"margin": 0.05, "all methods": {"on_each_member's_sign": {"agree": 4, "disagree": 0}, "on_each_pair's_order": {"agree": 6, "disagree": 0}}, "PBEsol against r²SCAN": {"on_each_member's_sign": {"agree": 4, "disagree": 0}, "on_each_pair's_order": {"agree": 6, "disagree": 0}, "mean_difference": 0.545, "mean_absolute_difference_as_percent_of_the_mean_size": 14.0, "mean_absolute_difference_in_changes_between_members_as_percent_of_their_mean_size": 37.3}, "RPBE against r²SCAN": {"on_each_member's_sign": {"agree": 4, "disagree": 0}, "on_each_pair's_order": {"agree": 6, "disagree": 0}, "mean_difference": 0.588, "mean_absolute_difference_as_percent_of_the_mean_size": 15.1, "mean_absolute_difference_in_changes_between_members_as_percent_of_their_mean_size": 11.6}}}, {"quantity": "change in the ideal work of separation, in eV for each guest, when the interface is parted into two free faces, with the guest on the face of the wire", "methods_and_checks": ["r²SCAN relaxations, from a learned potential's search, with the other methods as single points on those structures, scaled to their own lattices. They're at 0 K, with one guest in a small periodic cell. A guest is kept to its named sort of site, in the bulk too, though it may prefer another. In our tests on 6 cases at interfaces, twice the area moved the lowest segregation energy by 0.04 eV on average (8% of the mean size, and at most 0.11 eV), and the change in the work of separation by 0.07 eV on average (8% of the mean size, and at most 0.18 eV). Harder searches on other potentials found a form over 0.05 eV lower, in the bulk or at the interface, in none of 20 random cases, and on the faces in 4 of 20. None of those tests had a compound wire or SiO2. This sort missed its lab check, of the sign of a guest's effect on adhesion. With the guest in the lowest form that counted on either face, r²SCAN (in some cases r²SCAN+rVV10) had the right sign in 12 of 13 cases where it lowers a measured adhesion, and in 6 of 11 where it raises one (3 of 11 before we found values on oxides' faces unsound, and stopped counting them). With the guest kept on the wire's face those were 9 of 13 and 9 of 11. Most of the measurements are loose, and a bare face can be far more reactive than a real one."], "members": [{"member": "coincidence interface of tetragonal WSi2(110) with N-terminated TiN(111)", "note": "A form that counts on the faces moves three or more of the host's atoms by over 0.6 Å in this narrow cell, so its energy may depend on the coverage. So its faces are metastable, and the value of a guest that disturbs them is unsure by up to about 0.8 eV.", "r²SCAN": -3.44, "PBEsol": -3.83, "RPBE": -3.29}, {"member": "coincidence interface of tetragonal WSi2(110) with Si-terminated 3C-SiC(111)", "note": "In r²SCAN, PBEsol and RPBE, on the faces, the cell without the guest is magnetic, and the guest can change its moments. ", "r²SCAN": -2.65, "PBEsol": -2.53, "RPBE": -2.6}, {"member": "coincidence interface of tetragonal WSi2(110) with Ti-terminated TiN(111)", "note": "In r²SCAN, PBEsol and RPBE, on the faces, the cell without the guest is magnetic, and the guest can change its moments. The clean WSi2 parts more easily within itself, so this isn't where the joint would break, and its own atoms may also gain by staying on the other face.", "r²SCAN": -2.17, "PBEsol": -1.83, "RPBE": -2.09}, {"member": "coincidence interface of tetragonal WSi2(110) with Ta-terminated WC-type TaN(0001)", "note": "In r²SCAN, on the faces, the cell without the guest is magnetic, which may be an artefact. The clean WSi2 parts more easily within itself, so this isn't where the joint would break, and its own atoms may also gain by staying on the other face.", "r²SCAN": -2.25, "PBEsol": -1.93, "RPBE": -2.19}], "agreement": {"margin": 0.05, "all methods": {"on_each_member's_sign": {"agree": 4, "disagree": 0}, "on_each_pair's_order": {"agree": 6, "disagree": 0}}, "PBEsol against r²SCAN": {"on_each_member's_sign": {"agree": 4, "disagree": 0}, "on_each_pair's_order": {"agree": 6, "disagree": 0}, "mean_difference": 0.0975, "mean_absolute_difference_as_percent_of_the_mean_size": 11.1, "mean_absolute_difference_in_changes_between_members_as_percent_of_their_mean_size": 56.8}, "RPBE against r²SCAN": {"on_each_member's_sign": {"agree": 4, "disagree": 0}, "on_each_pair's_order": {"agree": 6, "disagree": 0}, "mean_difference": 0.085, "mean_absolute_difference_as_percent_of_the_mean_size": 3.2, "mean_absolute_difference_in_changes_between_members_as_percent_of_their_mean_size": 7.6}}}, {"quantity": "change in the ideal work of separation, in eV for each guest, when the interface is parted into two free faces, with the guest on the face of the other material", "methods_and_checks": ["r²SCAN relaxations, from a learned potential's search, with the other methods as single points on those structures, scaled to their own lattices. They're at 0 K, with one guest in a small periodic cell. A guest is kept to its named sort of site, in the bulk too, though it may prefer another. In our tests on 6 cases at interfaces, twice the area moved the lowest segregation energy by 0.04 eV on average (8% of the mean size, and at most 0.11 eV), and the change in the work of separation by 0.07 eV on average (8% of the mean size, and at most 0.18 eV). Harder searches on other potentials found a form over 0.05 eV lower, in the bulk or at the interface, in none of 20 random cases, and on the faces in 4 of 20. None of those tests had a compound wire or SiO2. This sort missed its lab check, of the sign of a guest's effect on adhesion. With the guest in the lowest form that counted on either face, r²SCAN (in some cases r²SCAN+rVV10) had the right sign in 12 of 13 cases where it lowers a measured adhesion, and in 6 of 11 where it raises one (3 of 11 before we found values on oxides' faces unsound, and stopped counting them). With the guest kept on the wire's face those were 9 of 13 and 9 of 11. Most of the measurements are loose, and a bare face can be far more reactive than a real one."], "members": [{"member": "coincidence interface of tetragonal WSi2(110) with Si-terminated 3C-SiC(111)", "note": "In r²SCAN, PBEsol and RPBE, on the faces, the cell without the guest is magnetic, and the guest can change its moments. ", "r²SCAN": -3.37, "PBEsol": -3.48, "RPBE": -3.46}, {"member": "coincidence interface of tetragonal WSi2(110) with Ti-terminated TiN(111)", "note": "In r²SCAN, PBEsol and RPBE, on the faces, the cell without the guest is magnetic, and the guest can change its moments. The clean WSi2 parts more easily within itself, so this isn't where the joint would break, and its own atoms may also gain by staying on the other face.", "r²SCAN": -2.74, "PBEsol": -2.41, "RPBE": -2.56}, {"member": "coincidence interface of tetragonal WSi2(110) with Ta-terminated WC-type TaN(0001)", "note": "In r²SCAN, on the faces, the cell without the guest is magnetic, which may be an artefact. The clean WSi2 parts more easily within itself, so this isn't where the joint would break, and its own atoms may also gain by staying on the other face.", "r²SCAN": -3.39, "PBEsol": -3.06, "RPBE": -3.22}], "agreement": {"margin": 0.05, "all methods": {"on_each_member's_sign": {"agree": 3, "disagree": 0}, "on_each_pair's_order": {"agree": 2, "disagree": 0, "too_close_to_tell": 1}}, "PBEsol against r²SCAN": {"on_each_member's_sign": {"agree": 3, "disagree": 0}, "on_each_pair's_order": {"agree": 2, "disagree": 0, "too_close_to_tell": 1}, "mean_difference": 0.183, "mean_absolute_difference_as_percent_of_the_mean_size": 8.1, "mean_absolute_difference_in_changes_between_members_as_percent_of_their_mean_size": 67.7}, "RPBE against r²SCAN": {"on_each_member's_sign": {"agree": 3, "disagree": 0}, "on_each_pair's_order": {"agree": 2, "disagree": 0, "too_close_to_tell": 1}, "mean_difference": 0.0867, "mean_absolute_difference_as_percent_of_the_mean_size": 4.6, "mean_absolute_difference_in_changes_between_members_as_percent_of_their_mean_size": 41.5}}}]}